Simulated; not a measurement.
{"formula": "MgZn2WN4", "space_group": "I-42m", "property": "large polarons", "method": {"name": "r²SCAN, by Fröhlich's model and Feynman's solution of it, from the band masses, the Born charges and the vibrations at Γ", "program": "dft", "known_error": "In our tests on six simple semiconductors and halides, the electrons' coupling lay within 20% of the value that follows from measurements in five (listed by Devreese, arXiv:cond-mat/0004497) and was half of it in CuCl (whose measured phonon we took from memory), and holes, edges of d or f bands and compounds of Pb, Bi or Po weren't tested."}, "notes": ["Spin–orbit coupling is left out. Where an edge is made of the levels of W, other than s levels, it can change that carrier's mass severalfold, and the other values change with the mass.", "Masses are in electron masses, at the polar phonons' energy from each band edge, and α is the Fröhlich coupling. The model leaves out short-range forces, which can trap a carrier whatever its α.", "Here k is in the reciprocal vectors of the cell that is given.", "The remaining notes are on the crystal's structure and ground state.", "The gap in r²SCAN is typically 20 to 30% too narrow, by our tests."], "structure": {"cell": {"a": 4.699, "c": 8.965}, "sites": [["Mg", "2a", 0, 0, 0], ["Zn", "4d", 0, 0.5, 0.25], ["W", "2b", 0, 0, 0.5], ["N", "8i", 0.2305, 0.2305, 0.3804]], "relaxed_in": "r²SCAN", "starting_structure": "a calculated one from the Alexandria database"}, "values": {"electron_frohlich_coupling": 0.996, "electron_polaron_binding_meV": 73, "electron_polaron_mass_m_e": 0.83, "hole_frohlich_coupling": null, "hole_polaron_binding_meV": null, "hole_polaron_mass_m_e": null, "mean_longitudinal_polar_phonon_meV": 73}, "ground_state": {"method": "r²SCAN", "program": "dft", "energy_above_hull_meV_per_atom": 10, "magnetic_order": "none"}, "notes_on_the_results": {"notes": ["ε∞ is 5.86 and ε₀ is 11.4, and 1/ε∞ − 1/ε₀, as a mean over directions, is 0.0825. The longitudinal polar modes that screen most lie between 27 and 104 meV. One mean stands for them only roughly.", "Electrons, at the zone-boundary point k = (0, 0, 1): the conductivity mass is 0.68, and α uses ⟨√m⟩² = 0.73. Summed over the polar modes, α is 1.00, and with a mean phonon of 73 meV the length √(ħ/2mω) is 8.5 Å. The polaron is bound by 73.5 meV, and its mass is 0.83.", "Holes, at the zone-boundary point k = (0, 0, 1): the conductivity mass is 1.1, and α uses ⟨√m⟩² = 1.0, over 2 bands. Summed over the polar modes, α is 1.19, and with a mean phonon of 73 meV the length √(ħ/2mω) is 7.1 Å. The polaron is bound by 88.1 meV, and its mass is 1.4. By direction and band, the masses run from about 0.54 to 1.9 or more, so one mass stands for them only roughly. None of these numbers for the holes counts as a value, since in r²SCAN another valley at a point near k = (0.46, 0.46, 0), or a flat stretch of the band, lies within 0.05 eV of their edge, and the model leaves that out."]}, "run_times": {"this_property": ["r²SCAN DFPT Γ-point phonons, permittivity and Born charges with their ground state (8 atoms, 147 k-points, further k-points of its own for the field's response): 15 s on 16 vCPUs (Intel Xeon).", "r²SCAN single point with band energies, 4 runs (8 atoms, 5×5×5 k-mesh): from 6 s (bands at 15 k-points) to 16 s (bands at 14 k-points) on 4 vCPUs (Intel Xeon), summing to 36 s.", "Together these used 6.4 vCPU-minutes."]}}